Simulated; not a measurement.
{"formula": "LiAgPd2F8", "space_group": "Cmmm", "property": "effective masses", "method": {"name": "r²SCAN without spin–orbit coupling or phonons, as the bare bands' conductivity masses, averaged over each edge's carriers at 300 K", "program": "The DFT code and BoltzTraP2 26.3.1", "known_error": "We have no test on magnets, whose masses depend strongly on the functional."}, "notes": ["A carrier's mass is the harmonic mean over directions.", "The distance to the next band is the least at one k-point, among the states within 0.1 eV of the edge.", "The moments are held in their order, which a real crystal may have lost at 300 K. Another order, even of nearly the same energy, can halve or double a heavy mass.", "Coordinates of k are in the reciprocal axes of the conventional cell.", "The remaining notes are on the crystal's structure and ground state.", "r²SCAN can choose the wrong magnetic order, or give one to a crystal that really has none."], "caution": "Some of these results are doubtful; see the notes after them.", "values": {"electron_mass_mₑ": 1.9, "electron_masses_by_direction_mₑ": {"along a": 0.96, "along b": 3.5, "along c": 4.5}, "electron_density_of_states_mass_mₑ": 2.3, "effective_density_of_conduction_states_at_300_K_per_cm3": 9e+19, "conduction_bottom_at": "zone-boundary point k = (0, 1, 0)", "distance_to_the_next_conduction_band_of_its_spin_eV": 0.58, "hole_mass_mₑ": 2.1, "hole_masses_by_direction_mₑ": {"along b": 1.5, "along a": 1.6, "along c": 9.6}, "hole_density_of_states_mass_mₑ": 6.5, "effective_density_of_valence_states_at_300_K_per_cm3": 4.2e+20, "valence_top_at": "zone-boundary point k = (0.5, 0.5, 0)", "distance_to_the_next_valence_band_of_its_spin_eV": 0.04}, "structure": {"cell": {"a": 6.685, "b": 7.022, "c": 6.72}, "sites": [["Li", "2a", 0, 0, 0], ["Ag", "2d", 0, 0, 0.5], ["Pd", "4l", 0, 0.5, 0.241], ["F", "4i", 0, 0.3114, 0], ["F", "4j", 0, 0.3264, 0.5], ["F", "8o", 0.2094, 0, 0.2306]], "relaxed_in": "r²SCAN", "starting_structure": "a calculated one from the Alexandria database"}, "ground_state": {"method": "r²SCAN", "program": "dft", "energy_above_hull_meV_per_atom": 46, "magnetic_order": "antiferromagnetic"}, "notes_on_the_results": {"notes": ["The gap of these bands, 0.26 eV, is well under HSE06's, 1.18, so their edges may be other states than the real ones, or have other shapes.", "The remaining notes are on the crystal's structure and ground state.", "Without a U, the gap in r²SCAN of a compound with moments on an open d shell can be several times too narrow."]}, "run_times": {"this_property": ["r²SCAN single point with band energies, 5 runs (12 atoms, 256 k-points, spin-polarised): from 10 s (bands at 75 k-points) to 62 s (bands at 320 k-points) on 16 vCPUs, summing to 2.7 min.", "BoltzTraP2, band interpolation and Boltzmann transport (12 atoms, 6 bands, 585 irreducible k-points): 6 s on 4 vCPUs (AMD EPYC).", "Together these used 44 vCPU-minutes."]}}